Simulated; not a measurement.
{"formula": "U2O2Te", "space_group": "I4/mmm", "property": "surface energy and work function", "of": {"face": "(1 0 1)", "termination": "half a plane of Te, with O at 0.95 Å beneath it as cut"}, "method": {"name": "r²SCAN on a slab", "program": "dft", "known_error": "In our r²SCAN tests on four faces of Fe and Ni, work functions were 0.25 to 1.0 eV too low, and Fe's mean surface energy matched measurement; other magnets' are untested."}, "notes": ["The slab was started in the crystal's magnetic order, and no other was tried at the face.", "Its f electrons can settle in other orbitals than the crystal's, which isn't checked directly. In our tests that moved a metal's surface energy by about 0.1 J/m², and made an oxide's far too high.", "The surface stress is rough: in our test on one face of a metal, it went from 0.8 to 1.9 N/m with the mesh and the thickness.", "The moments are sizes, for each element's outermost atoms, however deep those lie. Each is within a sphere whose radius is about 0.4 of its atom's shortest bond, so a change in that bond at the face changes the value by that alone.", "The cut leaves half of one plane on each side, and a face that ends in a whole plane can have very different values.", "The cut breaks 14.9 U–Te (3.43 to 3.45 Å) and 7.5 U–O (2.35 Å) bonds per nm², for the two new faces together.", "The slab is bare and stoichiometric. A learned potential (PET-OMat) chose its cut and starting positions, from which r²SCAN relaxed it. A reconstruction may have been missed, and no other thickness was tried.", "The values leave out spin–orbit coupling.", "The remaining notes are on the crystal's structure and ground state.", "A partly filled 5f shell has several states in r²SCAN, and a calculation can end in one that is up to 0.1 eV per atom above the lowest, with another gap and another ranking of the magnetic orders. In our tests, r²SCAN's volumes for metals with moments on uranium ran from 4% too small to 7% too large.", "DFT can miss strong correlation in the 5f bands of uranium, so the real states at the Fermi level may be quite different.", "Without a U, r²SCAN can turn an insulating oxide or halide with moments into a metal.", "r²SCAN can give a metal moments that are too large, or that the real one lacks, and can choose the wrong order."], "caution": "The crystal's structure or ground state is in some doubt; see the notes after the results.", "structure": {"cell": {"a": 3.995, "c": 12.836}, "sites": [["U", "4e", 0, 0, 0.3471], ["O", "4d", 0, 0.5, 0.25], ["Te", "2a", 0, 0, 0]], "relaxed_in": "r²SCAN", "starting_structure": "a calculated one from the Materials Project", "slab": {"atoms": 40, "thickness_A": 15.3, "surface_cell": {"a": 7.01, "b": 7.99, "gamma": 106.5}}}, "values": {"surface_energy_J_per_m2": 0.81, "work_function_eV": 3.4, "tensile_surface_stress_averaged_over_directions_N_per_m": 0.7, "outer_atoms_move_out_from_slab_middle_A": {"Te": -0.22}, "moment_within_spheres_of_topmost_atoms_μB": {"U": 2.21}, "their_moment_within_spheres_in_the_crystal_μB": {"U": 2.27}}, "ground_state": {"method": "r²SCAN", "program": "dft", "energy_above_hull_meV_per_atom": 0, "magnetic_order": "ferromagnetic", "kind_of_order_is_decided_in_this_method": false}, "notes_on_the_results": {"notes": ["Another cut of this face gives 0.83 J/m².", "The remaining notes are on the crystal's structure and ground state.", "The ground state's moments on uranium are the spins alone, without the orbital moments that spin–orbit coupling brings. The real moments on uranium, and their order, may be quite different, and in many such metals they vanish.", "The magnetic order is undecided, since the lowest states are too close to rank with confidence.", "Spin–orbit coupling takes the ground state's density of states at the Fermi level from 0.23 to 0.28 per eV per atom."]}, "run_times": {"this_property": ["The learned potential PET-OMat, first guess at the structure, which DFT may not use (20 atoms): 14 s on 4 vCPUs (AMD EPYC).", "The learned potential PET-OMat, screening and relaxations of candidate slabs, 4 runs: from 40 s (at most 96 atoms, 1 face) to 2.4 min (at most 96 atoms, 8 faces) on 16 vCPUs (AMD EPYC), summing to 6.7 min.", "r²SCAN relaxation in a fixed cell, 4 runs (40 atoms, spin-polarised, cell with vacuum): from 9.7 min (30 k-points, 8 steps) to 32 min (25 k-points, 11 steps) on 16 vCPUs (AMD EPYC), summing to 84 min.", "r²SCAN single point, 7 runs (spin-polarised): from 4.7 min (20 atoms, 504 k-points) to 16 min (40 atoms, 49 k-points, cell with vacuum) on 16 vCPUs (AMD EPYC), summing to 58 min.", "r²SCAN single point with band energies (40 atoms, 56 k-points, bands at 20 k-points, spin-polarised, cell with vacuum): 8.8 min on 16 vCPUs (AMD EPYC).", "Together these used 42 vCPU-hours.", "These runs were for 4 cuts of its faces together."]}}